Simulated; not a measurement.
{"formula": "La2CrIr3P4", "space_group": "P-4m2", "property": "magnetic ground state among collinear orders", "method": {"name": "r²SCAN", "program": "dft", "known_error": "On metals of V to Ni other than oxides and halides in our tests, it told rightly whether a magnet has a net moment or is an antiferromagnet in 82 of 96, made strong magnets' net moments 14% too large on average, and gave moments to 13 of 22 that have no magnetic order. Its competing phases and elements may have used any of our builds. Put on one zero, their energies agreed within 0.13 meV per atom in nine of ten, but about one magnetic run in fifty ended in another state."}, "notes": ["The moments are spins alone, and a site's is that within a sphere whose radius is about 0.4 of its atom's shortest bond.", "A label such as Ir1 counts that element's sites, in the structure's order.", "The values with spin–orbit coupling rest on a further run, with no atom moved and the spins started along c. All the others leave it out.", "Plain r²SCAN's moments in the antiferromagnetic metals that we tested were about right where the measured ones are large, but 1 to 2 μB too high where those are about 2 μB or less. Plain r²SCAN also gives moments, small or large, to many metals that have no magnetic order."], "caution": "Some of these results are doubtful; see the notes after them.", "values": {"magnetic_order": "antiferromagnetic", "kind_of_order_is_decided_in_this_method": false, "net_moment_μB_per_formula_unit": 0.0, "site_moments_μB": {"La": [0.03, -0.03], "Cr": [2.88, -2.88], "Ir1": [0.21, -0.21], "P3": [0.09, -0.09]}, "with_spin_orbit": {"sizes_of_spin_moments_μB": {"Cr": 2.89, "Ir": {"from": 0.02, "to": 0.21}}}, "without_it_on_the_same_k_points": {"sizes_of_spin_moments_μB": {"Cr": 2.88, "Ir": {"from": 0.02, "to": 0.21}}}, "list_of_orders": [{"order": "parallel spins", "energy_meV_per_magnetic_atom": 0}, {"order": "the ground state's order (spins opposed in none of the Cr–Cr pairs at 4.21 Å and all at 9.71 Å)", "energy_meV_per_magnetic_atom": 4.2}, {"order": "spins opposed in 1/4 of the Cr–Cr pairs at 4.21 Å and none at 9.71 Å", "energy_meV_per_magnetic_atom": 32}, {"order": "spins opposed in half of the Cr–Cr pairs at 4.21 Å and none at 9.71 Å", "energy_meV_per_magnetic_atom": 52}, {"order": "spins opposed in all of the Cr–Cr pairs at 4.21 Å and none at 9.71 Å", "energy_meV_per_magnetic_atom": 140}]}, "structure": {"cell": {"a": 4.215, "c": 9.706}, "sites": [["La", "2g", 0, 0.5, 0.2601], ["Cr", "1a", 0, 0, 0], ["Ir", "1b", 0.5, 0.5, 0], ["Ir", "2g", 0, 0.5, 0.6087], ["P", "1c", 0.5, 0.5, 0.5], ["P", "1d", 0, 0, 0.5], ["P", "2g", 0, 0.5, 0.8639]], "relaxed_in": "r²SCAN", "starting_structure": "a calculated one from the Alexandria database"}, "ground_state": {"method": "r²SCAN", "program": "dft", "energy_above_hull_meV_per_atom": 0}, "notes_on_the_results": {"notes": ["By their coarse meshes of k-points, the list's energies can be several meV off.", "The magnetic order is undecided, since the lowest states are too close to rank with confidence. One of them has a net moment of 2.9 μB per formula unit, and the values are for another. Spins are parallel out to 9.42 Å, and opposed in all of the Cr–Cr pairs at 9.71 Å and in all at 10.58 Å. The spins form alternating (001) layers, 9.7 Å apart.", "This is the lowest state found from eight collinear starts. The list's distances and energies, per Cr, are from rougher runs with fewer k-points, on the structure relaxed from parallel spins. With the full k-points, and relaxed only where that promised a gain, this state lies 3.1 meV per Cr below parallel spins. Relaxing this order promised next to no gain, so its structure is the one to which the parallel start relaxed. The list leaves out further states, from +65 up."]}}